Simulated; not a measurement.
{"formula": "La8Rh5Au", "space_group": "I-4", "property": "Bader charges", "method": {"name": "r²SCAN, with Bader's analysis of the density", "program": "our DFT code", "known_error": "In our tests on over 100 crystals, our DFT code's and VASP's mean charges of an element differed by 0.01 e in the median, and by about 0.3 e at most, in perchlorates, where our DFT code's match a calculation with all the electrons."}, "notes": ["A Bader charge is not an oxidation state: in a salt it's usually smaller, and in an alloy it also counts how the atoms share the space.", "Our own script averages the atoms' charges, and gives any maximum of the density on a bond between two like atoms of a non-metal or metalloid to those atoms.", "Electrons between the atoms, as in an electride, count as an atom's unless the density has a maximum there.", "The values leave out spin–orbit coupling."], "values": {"mean_charges_e": {"La": 1.25, "Rh": -1.71, "Au": -1.48}, "mean_basin_volumes_Å3": {"La": 23.7, "Rh": 30.1, "Au": 32.4}}, "structure": {"cell": {"a": 9.144, "c": 8.909}, "sites": [["La", "8g", 0.0508, 0.2996, 0.9254], ["La", "8g", 0.0611, 0.1853, 0.3278], ["Rh", "2a", 0, 0, 0], ["Rh", "8g", 0.1334, 0.2449, 0.6251], ["Au", "2c", 0, 0.5, 0.25]], "relaxed_in": "r²SCAN", "starting_structure": "a calculated one from the Alexandria database"}, "ground_state": {"method": "r²SCAN", "program": "our DFT code", "energy_above_hull_meV_per_atom": 0, "magnetic_order": "none"}, "run_times": {"this_property": ["Our DFT code, r²SCAN single point with Bader charges (14 atoms, 256 k-points): 26 s on 16 vCPUs (AMD EPYC)."]}}